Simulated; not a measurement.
{"formula": "Ca2ZnO3", "space_group": "Cmc2_1", "property": "point defect", "of": {"defect": "Al on Zn's site"}, "method": {"name": "r²SCAN supercell at one k-point, searched from several starting structures in PBEsol, relaxed in VASP, given its energies by single points in our DFT code, corrected for its size, and set against HSE06's band edges", "program": "VASP 6.6.1 for the supercells' structures, with our DFT code for their energies, our DFT code for the band edges and the permittivity, and pydefect 0.10.1 for the correction", "known_error": "Twenty donors' levels were 0.15 eV from measured ones on average, but the seven deeper than 0.1 eV were 0.4 off and the worst 1.4; formation energies were 0.5 eV off for Schottky and Frenkel pairs, nearly all in halides, and a like calculation of neutral oxygen vacancies was 0.8 eV off. All those tests but the oxygen vacancies' had VASP's energies for the supercells, and not our DFT code's. The cells weren't relaxed again in our DFT code, which would usually change the energies only slightly."}, "notes": ["Charges from +1 to −1 were calculated, in a supercell of 72 atoms whose images lie 9.7 Å apart. There, at one mean-value k-point, away from Γ, VASP relaxed eleven defect structures with PBEsol, and then, with r²SCAN, the best at each charge that the defect held. A relaxation stops, often at its first step in the second functional, once it is predicted to gain under 4 meV more in the first or 8 meV in the second, and that gain is counted. One that runs out of steps may have up to 50 meV left. The size correction (after Kumagai and Oba) uses a static permittivity of 7.1 to 13.7 by axis.", "The remaining notes are on the crystal's structure and ground state.", "The gap in r²SCAN is typically 20 to 30% too narrow, by our tests."], "caution": "Some of these results are doubtful; see the notes after them.", "values": {"host_band_gap_eV": 4.07, "stable_charges": [1, 0], "transition_levels": [{"charges": "+1/0", "above_valence_band_eV": 4.0, "below_conduction_band_eV": 0.07, "kind": "shallow donor"}], "formation_energy_with_fermi_level_at_valence_band_top_eV": {"+1": -2.69, "0": 1.31, "-1": 5.95}, "formation_energy_with_fermi_level_in_mid_gap_eV": -0.66, "growth_for_these_energies": {"favours_the_defect": "most", "chemical_potentials_from_elements_at_0_K_eV": {"Al": -3.59, "Zn": 0.0}, "in_equilibrium_with": ["the phases into which the crystal would decompose, in its place", "elemental Zn", "solid ZnO from the Materials Project", "solid ZnAl₂O₄ from the Materials Project"]}}, "structure": {"cell": {"a": 11.246, "b": 6.483, "c": 4.83}, "sites": [["Ca", "8b", 0.1601, 0.1772, 0], ["Zn", "4a", 0, 0.3382, 0.4701], ["O", "4a", 0, 0.3683, 0.051], ["O", "8b", 0.1536, 0.1766, 0.5095]], "relaxed_in": "r²SCAN", "starting_structure": "a calculated one from the Alexandria database"}, "ground_state": {"method": "r²SCAN", "program": "our DFT code", "energy_above_hull_meV_per_atom": 100, "magnetic_order": "none"}, "notes_on_the_results": {"notes": ["Aligned by the mean electrostatic potential, HSE06's valence-band top lies 0.79 eV below r²SCAN's, and its conduction-band bottom 0.32 eV above r²SCAN's, whose gap is 2.96 eV with the supercell's settings. Unless it is said below, a deep level stays put while those edges move, so its depth changes by that edge's shift.", "The formation energies and levels are from single points in our DFT code with r²SCAN, at the same k-point, on the structures that VASP relaxed: the perfect cell's and the defect's at charges of +1 and −1. The elements' energies are our DFT code's too, as the chemical potentials are. The structures, the spins, the orbitals that decide which states count and the band masses are VASP's. So are r²SCAN's own gap and band edges above.", "The level (+1/0) is shallow: no deeper state of its electron was found by a search that began in PBEsol, and a hydrogen-like model with a calculated band mass of 0.42 free-electron masses binds it by roughly 0.069 eV. No negative state was found to be stable in the gap (though the crossing (+1/−1) lies only 0.25 eV inside the conduction band).", "At a charge of +1, it has 4 O at 1.77 to 1.82 Å, where Zn had 4 O at 1.94 to 2.03 Å.", "At a charge of −1 it or the atoms near it can rearrange, but the best such structure that was found misses being stable by 0.57 eV where it comes nearest: it has 5 O at 1.79 to 1.94 Å, where Zn had 4 O at 1.94 to 2.03 Å, and one O atom has moved 1.0 Å towards the defect's site.", "These energies put the crystal 100 meV per atom above its competing phases of other formulas, so it is taken as level with them, which narrows the chemical potentials' range or fixes them.", "At a charge of −1 the extra electrons spread widely from each of the search's usual starting structures that settled in PBEsol, whose conduction band lies too low. So four distorted starting structures were relaxed again at a k-point where that band lies 0.98 eV higher. The lowest structure that kept those electrons localised was relaxed in r²SCAN at the usual k-point, and kept them there too.", "O₂ is taken as no richer than at 1000 K and 1 bar, and all else is at 0 K. With the Fermi level less than 2.69 eV above the valence-band top its energy is below zero, so it would form until it had pushed the Fermi level back. No growth is in equilibrium with so unstable a crystal. Its own atoms' chemical potentials are on average 0.10 eV higher than those that are used, and one element's may be many times that, which would shift the formation energies, but not the levels.", "Only the nearest neighbours are listed, so longer bonds may be left out. HSE06 often makes so wide a gap too narrow, by a few tenths of an eV or, in the widest, by over 2 eV, so levels may lie further from one edge or both than is given, and one just inside the true gap may be missed. The edges' error also passes into the formation energies of charged states, and of those with a shallow or localised carrier.", "Another form of this crystal is 2 meV per atom lower, so this one may be unstable to a distortion that this supercell can't hold."]}, "run_times": {"this_property": ["Our DFT code, r²SCAN single point (12 atoms, 48 k-points): 9 s on 4 vCPUs (AMD EPYC).", "Our DFT code, HSE06 single point with band energies (12 atoms, 48 k-points, bands at 1 k-point): 50 s on 16 vCPUs (AMD EPYC).", "Our DFT code, r²SCAN single point with band energies (12 atoms, 150 k-points, bands at 4 k-points): 14 s on 4 vCPUs (AMD EPYC).", "Our DFT code, r²SCAN DFPT Γ-point phonons, permittivity and Born charges with their ground state (12 atoms, 48 k-points, further k-points of its own for the field's response): 32 s on 16 vCPUs (AMD EPYC).", "pydefect, finite-size charge corrections, 11 runs: 2 to 3 s each on 4 vCPUs (AMD EPYC), summing to 28 s.", "Our DFT code, r²SCAN single point, 3 runs (72 atoms, 1 k-point): from 54 s to 61 s (charged cell) on 4 vCPUs (Intel Xeon), summing to 2.9 min.", "Its runs, timed or not, include those on the perfect crystal, and any on an element, but not those behind its hull of competing phases."]}}